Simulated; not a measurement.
{"formula": "CsSmSiS4", "space_group": "P2_12_12_1", "property": "piezoelectric response", "method": {"name": "r²SCAN+rVV10, from the Berry phases and stresses of strained cells, the Born charges and the vibrations at Γ, at 0 K, with the response to a field in r²SCAN", "program": "our DFT code", "known_error": "In our tests of r²SCAN on three crystals like wurtzite, d₃₃ was 2 to 20% from the measured one, and a soft crystal's coefficients, or those whose electrons' and atoms' parts largely cancel, can be much further off; none of those tests used our PAW files with 4f in the core."}, "notes": ["The coefficients are the independent ones of one domain, in Voigt's notation, with x along a and y in the plane of a and b. e is for a held strain, and d for a free crystal. Both change sign in the inverted crystal.", "The remaining notes are on the crystal's structure and ground state.", "Sm is calculated as trivalent, with its 4f electrons held in the core, so their moment and levels are left out. Its PAW file is pslibrary's, regenerated with an added f projector that was set by agreement with VASP.", "Sm's empty 4f level may really lie below the conduction band, and narrow the gap.", "The gap in r²SCAN+rVV10 is usually too narrow, unless a real 4f level lies inside it."], "caution": "Some of these results are doubtful; see the notes after them.", "structure": {"cell": {"a": 6.378, "b": 6.708, "c": 17.629}, "sites": [["Cs", "4a", -0.0032, 0.0098, 0.0325], ["Sm", "4a", 0.2069, 0.5164, 0.728], ["Si", "4a", 0.2109, 0.0182, 0.3353], ["S", "4a", 0.0517, 0.5147, 0.0933], ["S", "4a", 0.0698, 0.7489, 0.8564], ["S", "4a", 0.1061, 0.246, 0.8482], ["S", "4a", 0.1181, 0.0651, 0.221]], "relaxed_in": "r²SCAN+rVV10", "starting_structure": "a measured one from the Crystallography Open Database"}, "values": {"largest_longitudinal_e_C_per_m2": 0.01, "largest_longitudinal_d_pC_per_N": 0.1, "largest_shear_d_pC_per_N": 2.2, "size_of_hydrostatic_d_pC_per_N": 0.0, "largest_longitudinal_g_mV_m_per_N": 1.3, "largest_thickness_coupling_k2_percent": 0.0, "largest_shear_thickness_coupling_k2_percent": 0.0, "largest_clamped_film_e31f_C_per_m2": 0.04, "largest_harvesting_figure_GPa": 0.02, "e_C_per_m2": {"e14": -0.01, "e25": 0.02, "e36": -0.04}, "d_pC_per_N": {"d14": -0.5, "d25": 2.2, "d36": -2.2}, "elastic_constants_GPa": {"C11": 48.3, "C12": 15.6, "C13": 12.1, "C22": 67.1, "C23": 11.7, "C33": 49.3, "C44": 12.0, "C55": 7.8, "C66": 15.8}}, "ground_state": {"method": "r²SCAN+rVV10", "program": "our DFT code", "energy_above_hull_meV_per_atom": 0, "magnetic_order_without_4f_moments": "none"}, "notes_on_the_results": {"notes": ["The longitudinal e is largest in size along (x, y, z) = (0.58, 0.58, 0.58), at −0.01 C/m². Of that, 0.00 comes from the electrons with the atoms held, and −0.01 from the atoms' shifts.", "A plate's most nearly longitudinal thickness vibration has a coupling k² of under 0.1%, however the plate is cut. A shear thickness vibration's k² is under 0.1% in any cut.", "In a film that its substrate holds in the plane, the transverse coefficient e₃₁,f, which is the charge on its faces for a stretch in the plane, is up to 0.04 C/m² in size, with the film's normal along (x, y, z) = (0.28, 0.28, 0.92). The harvesting figure e₃₁,f²/ε is under 0.1 GPa.", "In size, the largest longitudinal d is 0.1 pC/N, along (x, y, z) = (0.58, 0.58, 0.58). The largest voltage coefficient g of a plate with electrodes on its faces, which is d over the free crystal's permittivity, both along its normal, is 1.3 mV m/N, along (x, y, z) = (0.55, 0.55, 0.64). The largest shear coefficient of any cut is 2.2 pC/N in size, with the field along c, and the shear in the plane normal to the field. The crystal isn't polar, so an equal pressure on all sides gives no polarisation.", "No total e here reaches 0.1 C/m², and two programs' values can differ by 0.02 C/m², so e and the figures that follow from it are rough."]}, "run_times": {"this_property": ["Our DFT code, r²SCAN+rVV10 finite-difference Γ-point phonons with their ground state (28 atoms, 12 k-points): 48 min on 16 vCPUs (Intel Xeon).", "Our DFT code, r²SCAN DFPT permittivity and Born charges with their ground state (28 atoms, 12 k-points, 72-point k-mesh for the field's response in a reduced basis): 62 s on one H100 GPU.", "Our DFT code, r²SCAN+rVV10 single point with Berry-phase polarisation, 7 runs (28 atoms, 32 k-points): 22 to 29 s each on 16 vCPUs, summing to 3.0 min.", "Together these used 14 vCPU-hours and 62 s of an H100."]}}